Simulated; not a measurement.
{"fragment": "SiH3SiHSiH3", "formula": "Si3H7", "covered_by": "PF3*, 3 in the cell, or 2.6 a nm²", "face": "NiSi(111)", "about": "Part of a network of reactions for the thermal atomic layer deposition of NiSi on itself. The slab was cut from the crystal at rev-vdW-DF2's lattice (a = 5.156, b = 3.364, c = 5.600 Å), and is 8.2 Å thick, with its lowest 57% of atoms held and Ni and Si outermost. In rev-vdW-DF2 it had the lowest surface energy, by only 1 to 3%, of 39 endings of 9 low-index faces that aren't polar, each in its smallest cell, at chemical potentials midway between those of the film's equilibria with its two neighbouring solids. In rev-vdW-DF2's tests of this slab with Cl, CO and an adatom, a finer k-mesh than the energies' moved an energy of adsorption by up to 0.01 eV (0.8%), a wider cell (where the site was the same) by 0.009 eV (0.7%), and more held layers by 0.03 eV (2.3%), where the percentages are of those energies' mean size.", "method": "Plane-wave PAW DFT in our DFT code. rev-vdW-DF2 made the structures and vibrations, from starts that learned potentials proposed, and r²SCAN+rVV10, optB88-vdW and RPBE are single points on those structures. optB88-vdW is close kin to rev-vdW-DF2, so their agreement shows little. RPBE has no dispersion, so it binds large fragments too weakly, to the slab and to each other. A star marks what is adsorbed. Energies are electronic, with no zero-point energy unless they say so. PET-MAD ran with D3 dispersion. The slab is Ni42Si48, with its lowest 51 atoms held, in a cell of 1.16 nm² by 27.5 Å, with a dipole correction. Its k-mesh is 2×2 shifted for structures and 3×3 shifted for energies, which are extrapolated from a Gaussian smearing of 0.2 eV. Each energy had a search for lower electronic states. rev-vdW-DF2's also tested for a magnet, and the other methods have spin only where it found one. In a bond or a structure the slab's atoms are marked (s) and the layer's (l), and z is from the slab's highest atom under the layer alone. Atoms count as bonded within 1.22 times the sum of their covalent radii plus 0.1 Å, and hollows of different stacking aren't told apart. Wavenumbers are with the slab held still, so by the reduced mass the stretch of a bond to one of its atoms is too low, by up to about half where that atom is much the lighter. The layer is held still too, so the stretch of a heavy atom's bond to one of its light atoms can be several times too low. The layer's copies are spectators, and whatever the equation names is added to them. Every structure has that same count, which stay whole on the slab but are arranged anew, and its energy is taken against the layer alone, as its own search arranged it, which needn't be the lowest way. What is added can squeeze the spectators into the rest of a small cell, which can cost more than on a wide face at this coverage. Only a metal atom that is added, bare or in a complex, may bond to spectators, and not if one of its ligands is their like. Any other bond to one counts as another species, and so as another step. Whether such a layer would form, or last at a process's temperature, isn't tested here.", "the_layer_alone_in_rev-vdW-DF2": {"copies_by_their_bonds": {"P to 1 Ni": 3}}, "known_errors": ["Against 9 binding energies of H, O and small molecules on Ru, Rh and Ir, derived from measurements, the mean absolute error was 0.33 eV (29% of the mean size) in rev-vdW-DF2, 0.49 (43%) in r²SCAN+rVV10, 0.33 (29%) in optB88-vdW and 0.29 (25%) in RPBE. In rev-vdW-DF2, all of them were too strong. RPBE's error is mostly that of NH₃ and two alkanes, which it binds too weakly or not at all. In rev-vdW-DF2, 7 differences between them of over 0.2 eV (0.61 on average) were 25% off, and 100% had the right sign. So rev-vdW-DF2 missed our pass mark (0.2 eV and 25%, with differences under 50% off and 85% right in sign). Trends between faces are barely tested. No measured case had a halogen, a precursor or a large ligand, or was on Mo or a compound.", "That check is of clean faces. Among spectators only two values were checked, water's binding among O on Ru and CO's barrier to burning among O on Rh (with 0.44 of a layer, against the measured 0.5), and the mean absolute error was 0.18 eV (20% of the mean size) in rev-vdW-DF2, 0.33 (37%) in r²SCAN+rVV10, 0.18 (21%) in optB88-vdW and 0.27 (30%) in RPBE. These are too few for a pass.", "A lower arrangement may exist. A fragment that is no step's reactant has seldom had such a start.", "Of 161 random states and tops on covered faces, a search twice as long from another seed found one lower by over 0.1 eV for 29 (18%), by 1.12 eV at most, and only a higher one for 25. It found one for 1 of the 2 that had none.", "In 14 random cases with no spin in the narrower cells, VASP's r²SCAN+rVV10 gave the saddles' heights over their two ends within 0.008 eV of this program's on average (1.0% of their mean size), and 0.04 eV at worst."], "search": "The learned potential PET-MAD relaxed 62 starts, and then 32 changes to the lowest. Some were set aside, as it broke up (1 start). Another learned potential relaxed the lowest again. DFT relaxed 5 of the proposed structures.", "reaction": "3 SiH4(g) → SiH3SiHSiH3* + 2.5 H2(g)", "its_energy_eV": {"covered": {"rev-vdW-DF2": -0.87, "r²SCAN+rVV10": -0.99, "optB88-vdW": -0.92, "RPBE": 0.47, "range": "1.46 eV, 180% of their mean size (0.12 eV without RPBE)", "signs": "differ, but only by RPBE's"}, "clean": {"rev-vdW-DF2": -1.17, "r²SCAN+rVV10": -1.23, "optB88-vdW": -1.2, "RPBE": -0.31}}, "rise_from_the_clean_face_eV": {"rev-vdW-DF2": 0.29, "r²SCAN+rVV10": 0.24, "optB88-vdW": 0.28, "RPBE": 0.78, "range": "0.54 eV, 136% of their mean size (0.05 eV without RPBE)", "signs": "agree"}, "in_rev-vdW-DF2": {"bonded": "Si to 1 Ni and 1 Si; H to 1 Ni", "bonded_on_the_clean_face": "Si to 1 Si", "bonds_to_the_slab_Å": {"Si5–Si(s)": [2.33], "Si5–Ni(s)": [2.6], "H6–Ni(s)": [1.69]}, "own_bonds_Å": {"Si1–H2": 1.5, "Si1–H3": 1.5, "Si1–H4": 1.49, "Si1–Si5": 2.36, "Si5–H6": 1.6, "Si5–Si7": 2.35, "Si7–H8": 1.49, "Si7–H9": 1.49, "Si7–H10": 1.49}, "bader_charge_e": 0.14, "bader_charges_e": {"Si1": 2.04, "Si5": 0.38, "Si7": 2.06}, "work_function_eV": {"the_layer_alone": 5.04, "with_it": 4.94}, "wavenumbers_cm-1": "54 71 76 96 117 154 173 225 240 409 432 462 499 513 526 579 820 843 897 910 915 919 1179 1596 2130 2143 2146 2162 2175 2198", "to_the_nearest_spectators_Å": ["Si7–F(l) 3.11", "Si1–F(l) 3.46", "Si7–F(l) 3.47"], "structure_Å": "Si1 0.00 0.00 3.16; H2 0.03 0.41 4.60; H3 0.32 -1.46 3.05; H4 -1.36 0.24 2.62; Si5 1.74 1.15 2.06; H6 2.61 -0.08 1.55; Si7 3.18 2.25 3.57; H8 4.38 2.78 2.87; H9 2.39 3.38 4.14; H10 3.58 1.33 4.67; Ni(s) 2.47 -0.04 -0.13; Si(s) 1.74 2.24 0.01; F(l) 5.28 0.32 2.32; F(l) -1.26 3.19 2.77; F(l) 4.28 5.51 3.14"}, "run_times": ["a search for a fragment's layers with the learned potential PET-MAD (126 atoms): 3,081 s on 16 vCPUs (AMD EPYC).", "anneals by molecular dynamics, and relaxations with a learned potential, and not DFT (102 atoms): 28 s on one shared H100.", "relaxations with a learned potential, and not DFT, 2 runs (102 to 112 atoms): 2 s each on one shared H100.", "rev-vdW-DF2 relaxation of a slab in our DFT code, 9 runs (102 to 112 atoms): 90 to 554 s each on 16 vCPUs (AMD EPYC, Intel Xeon).", "rev-vdW-DF2 single point on a slab in our DFT code, with a search for lower electronic states, 5 runs (102 to 112 atoms): 22 to 857 s each on 16 vCPUs (AMD EPYC, Intel Xeon).", "a search for a fragment's poses with the learned potential PET-MAD (100 atoms): 498 s on 16 vCPUs (AMD EPYC).", "a search for a fragment's poses among spectators with the learned potential PET-MAD (112 atoms): 736 s on 16 vCPUs (AMD EPYC).", "r²SCAN+rVV10 single point on a slab in our DFT code, with a search for lower electronic states, 2 runs (102 to 112 atoms): 429 to 570 s each on 16 vCPUs (Intel Xeon).", "optB88-vdW single point on a slab in our DFT code, with a search for lower electronic states, 2 runs (102 to 112 atoms): 65 to 190 s each on 16 vCPUs (AMD EPYC, Intel Xeon).", "RPBE single point on a slab in our DFT code, with a search for lower electronic states, 2 runs (102 to 112 atoms): 42 to 80 s each on 16 vCPUs (AMD EPYC, Intel Xeon).", "rev-vdW-DF2 force constants of an adsorbate by finite differences in our DFT code, 2 runs (112 atoms): 971 to 1,462 s each on 16 vCPUs (Intel Xeon)."]}